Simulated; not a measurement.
{"material": "amorphous SiO₂/largely crystalline HfO₂ with an oxide layer of 50% Ge and 50% La", "family": "dipole layers between amorphous silica and largely crystalline hafnia", "design": {"dopant": "Ge", "codopant": "La", "share": 50}, "added_cations_1e14_per_cm2": {"Ge": 3.63, "La": 3.63}, "method": "Learned potentials made this structure. NEP89 quenched the two films, and PET-MAD relaxed them, and then, with every mass set to 25 u, melted the middle of the stack at 5000 K, held it at 3200 K for 4.5 ps, cooled it to 1400 K in 9 ps and then to 100 K, and relaxed it. r²SCAN at 500 eV (PAW, Γ point, dipole correction) then relaxed it for up to 12 steps, towards 0.12 eV/Å. Atoms tagged 0 stayed where the potentials put them, and those tagged 2 moved as one body. The undoped stacks' and crystalline oxides' values were calculated beforehand in the DFT code, with the same PAW files. A threshold shift is the vacuum step of a blank, which is the same stack with a layer of HfO₂, less this stack's.", "check_against_measurements": "This method missed its check: for six elements, differences between mean shifts were 0.32 V off, where 0.25 was allowed and predicting no change gives 0.44. That supports a large change's direction, and not its size. The other quantities are unchecked. No measured shift was compared for Ge.", "limits": "There is no silicon channel, gate metal or fixed charge, and the layer was put at the interface by hand. The potentials have no explicit long-range electrostatics. PET-MAD's energies favour large dipoles more than r²SCAN's do, so it probably exaggerates differences between layers. The slab's free faces can set its gap. The melt's height is fixed by an assumed volume for each oxide, which the added thickness mostly repeats.", "note": "This is one small glass. Its step scatters from glass to glass by 0.6 to 1.2 V, depending on the layer, so only the mean of many is a prediction. A state's shares are as the DFT code divides it among the atoms, and another division would give other shares.", "zero_of_the_shifts": "The blank only adds HfO₂ to HfO₂, which should shift nothing, yet its vacuum step lies 0.26 ± 0.05 V from that of the stack with no layer, for an unknown cause. So the zero of these shifts is unsure by about that much, and those from the blank were mostly more negative than the measured ones.", "threshold_shift_of_all_cells_V": {"mean": -0.325, "standard_error": 0.071, "cells": 128, "mean_from_the_stack_with_no_layer": -0.06}, "r2SCAN": {"vacuum_step_hafnia_less_silica_eV": -1.467, "slab_gap_eV": 4.015, "highest_filled_state_shares": {"Si": 0.02, "O": 0.95, "Hf": 0.01, "Ge": 0.0, "La": 0.02}, "lowest_empty_state_shares": {"Si": 0.02, "O": 0.58, "Hf": 0.09, "Ge": 0.25, "La": 0.06}, "threshold_shift_V": -0.446, "largest_force_left_eV_per_angstrom": 0.078, "dopants": {"Ge": {"effective_coordination_number": 4.17, "oxygen_bond_angstrom": 1.783, "share_of_its_oxygens_on_Si": 0.23, "share_of_its_oxygens_on_Hf": 0.46}, "La": {"effective_coordination_number": 5.41, "oxygen_bond_angstrom": 2.433, "share_of_its_oxygens_on_Si": 0.44, "share_of_its_oxygens_on_Hf": 0.44}}, "Si_O_Si_bridges": 41, "oxygens_on_one_Si": 14, "O_O_bonds": 0}, "structure_from_the_learned_potentials": {"cell_angstrom": [10.5, 10.5, 29.0], "elements": "Si Si O O O O Si Si O Si Si Si O O Si O O O O O Si Si Si O Si Si O O Si Si O Si O O O O O Si Si O O O O O O O O O O O Si O Si O O O Si O O O Si O O O O O O O O Si Si O O O O O O O O Hf Hf O Hf Hf O O Hf O O Hf Hf O O O Hf O O O O O O O Hf O O Hf Hf Hf Hf O O Hf Hf O O O Hf Hf O O O O O O Hf O O Hf Hf O O O O Hf O O Hf O O O Hf O Hf O Ge La O Ge O La La O La O O O O O O Ge O Ge O O O O", "tags": "0101000101110111110101010110000011101111000110111011010110100001100110101222221122222221122112121212111111122221122122211121221212122111112211111111111111111111111111", "positions_angstrom": [[0.085, 1.847, 6.09], [1.094, 8.21, 9.15], [5.733, 1.923, 8.753], [1.415, 3.086, 11.247], [9.48, 2.924, 5.459], [9.494, 8.159, 6.03], [8.336, 3.964, 6.086], [9.678, 0.295, 13.125], [6.788, 7.422, 5.801], [2.912, 2.511, 11.083], [6.864, 1.578, 9.857], [1.748, 10.305, 11.514], [6.843, 3.628, 5.512], [2.766, 6.733, 11.435], [4.21, 7.331, 11.032], [2.451, 4.952, 13.228], [7.421, 10.143, 15.986], [8.327, 0.133, 12.271], [8.656, 5.58, 5.982], [7.497, 5.788, 12.895], [0.212, 9.227, 6.382], [0.027, 3.896, 11.205], [4.4, 2.756, 8.358], [9.41, 3.324, 12.252], [8.275, 7.118, 6.462], [8.807, 7.47, 9.511], [1.5, 9.098, 10.456], [4.267, 8.167, 5.019], [3.259, 9.254, 5.769], [3.869, 7.798, 8.138], [1.657, 8.867, 5.658], [5.261, 3.991, 5.773], [5.457, 9.838, 14.022], [7.955, 6.457, 10.442], [9.759, 9.731, 14.326], [4.216, 2.88, 5.148], [2.383, 9.889, 12.983], [1.849, 1.326, 16.58], [7.027, 6.755, 11.731], [3.628, 3.167, 9.735], [1.594, 2.156, 5.541], [10.28, 0.24, 5.894], [2.362, 7.375, 8.566], [4.666, 7.676, 9.518], [0.336, 0.415, 12.019], [8.092, 7.309, 8.083], [8.367, 1.582, 9.197], [2.682, 0.907, 10.806], [6.764, 2.632, 11.037], [3.715, 9.208, 7.34], [9.036, 3.234, 13.84], [8.671, 8.969, 10.128], [5.203, 6.975, 5.698], [9.635, 4.452, 14.645], [8.313, 3.641, 7.667], [5.428, 6.322, 11.523], [7.646, 9.642, 11.198], [0.012, 2.103, 7.692], [10.394, 7.16, 9.466], [4.516, 6.73, 7.138], [3.172, 1.799, 5.818], [5.078, 5.465, 5.073], [3.427, 1.845, 7.429], [0.396, 5.43, 11.62], [9.917, 3.716, 9.717], [3.462, 0.288, 5.262], [4.916, 3.97, 7.385], [8.092, 2.346, 16.561], [6.593, 0.038, 10.379], [9.313, 2.744, 8.56], [1.61, 6.112, 12.499], [0.502, 9.185, 8.0], [7.1, 8.349, 12.056], [4.428, 4.295, 22.168], [1.951, 2.539, 23.926], [4.76, 6.044, 23.98], [10.01, 2.537, 23.98], [1.952, 6.042, 23.927], [8.367, 9.509, 20.396], [9.508, 2.687, 18.462], [3.318, 9.541, 22.453], [7.2, 9.543, 23.924], [5.905, 7.79, 23.554], [0.654, 4.287, 23.555], [4.428, 0.792, 22.169], [1.9, 7.792, 21.967], [0.653, 7.788, 23.554], [2.7, 7.727, 17.928], [0.762, 9.798, 19.509], [0.656, 0.788, 23.556], [8.568, 9.54, 22.453], [5.79, 3.78, 17.455], [10.086, 9.407, 16.861], [9.68, 0.789, 22.168], [9.214, 0.484, 16.011], [7.15, 7.788, 21.967], [3.867, 7.933, 14.47], [1.951, 9.54, 23.926], [3.115, 9.586, 20.357], [7.202, 6.043, 23.927], [2.711, 6.047, 20.259], [5.013, 9.185, 16.65], [7.007, 4.358, 19.826], [3.189, 2.515, 20.304], [0.285, 4.533, 18.658], [2.01, 7.947, 19.752], [1.896, 4.173, 19.797], [3.317, 6.044, 22.453], [5.903, 0.79, 23.555], [4.76, 9.54, 23.98], [7.198, 2.54, 23.925], [9.473, 6.071, 18.286], [9.542, 9.214, 18.73], [10.011, 6.038, 23.978], [1.9, 4.291, 21.97], [0.257, 1.668, 17.008], [8.567, 2.538, 22.454], [8.568, 6.039, 22.453], [4.758, 2.544, 23.981], [0.634, 2.311, 19.721], [5.191, 4.097, 14.936], [2.794, 1.295, 17.991], [9.678, 4.286, 22.169], [5.788, 0.924, 18.18], [3.318, 2.543, 22.453], [7.15, 0.79, 21.969], [8.371, 2.597, 20.212], [5.903, 4.292, 23.556], [4.492, 2.559, 18.501], [7.148, 4.292, 21.97], [8.665, 0.643, 18.447], [1.9, 0.793, 21.968], [9.679, 7.79, 22.166], [6.881, 7.743, 19.93], [1.959, 10.411, 15.875], [3.277, 4.176, 18.352], [7.025, 0.663, 19.832], [2.359, 2.584, 15.717], [4.429, 7.792, 22.166], [10.01, 9.538, 23.98], [1.982, 0.791, 19.878], [0.104, 7.413, 19.278], [3.174, 4.128, 14.83], [5.953, 9.452, 19.806], [3.965, 9.266, 13.269], [1.558, 8.148, 15.792], [7.408, 3.108, 14.161], [5.549, 8.398, 15.138], [0.915, 7.125, 13.554], [9.035, 6.676, 14.486], [5.814, 3.906, 12.502], [6.629, 7.126, 15.362], [4.371, 6.114, 17.51], [5.823, 6.042, 19.494], [9.58, 1.649, 14.143], [4.42, 8.784, 11.682], [8.309, 5.987, 20.346], [8.277, 4.382, 18.26], [5.833, 2.633, 19.983], [5.9, 0.209, 16.584], [5.365, 1.651, 15.746], [6.51, 3.049, 15.857], [10.075, 6.623, 16.514], [8.105, 7.736, 18.337], [2.858, 5.667, 15.931], [3.808, 2.766, 12.387]]}, "structure_after_r2SCAN": {"cell_angstrom": [10.5, 10.5, 29.0], "elements": "Si Si O O O O Si Si O Si Si Si O O Si O O O O O Si Si Si O Si Si O O Si Si O Si O O O O O Si Si O O O O O O O O O O O Si O Si O O O Si O O O Si O O O O O O O O Si Si O O O O O O O O Hf Hf O Hf Hf O O Hf O O Hf Hf O O O Hf O O O O O O O Hf O O Hf Hf Hf Hf O O Hf Hf O O O Hf Hf O O O O O O Hf O O Hf Hf O O O O Hf O O Hf O O O Hf O Hf O Ge La O Ge O La La O La O O O O O O Ge O Ge O O O O", "tags": "0101000101110111110101010110000011101111000110111011010110100001100110101222221122222221122112121212111111122221122122211121221212122111112211111111111111111111111111", "positions_angstrom": [[0.085, 1.847, 6.09], [1.124, 8.234, 9.151], [5.733, 1.923, 8.753], [1.502, 3.048, 11.24], [9.48, 2.924, 5.459], [9.494, 8.159, 6.03], [8.336, 3.964, 6.086], [9.826, 0.263, 13.04], [6.788, 7.422, 5.801], [3.025, 2.541, 11.115], [6.879, 1.59, 9.836], [1.904, 10.311, 11.486], [6.843, 3.628, 5.512], [2.875, 6.692, 11.5], [4.293, 7.33, 11.056], [2.468, 4.844, 13.27], [7.719, 9.706, 15.953], [8.447, 0.202, 12.21], [8.656, 5.58, 5.982], [7.669, 5.884, 12.943], [0.212, 9.227, 6.382], [0.125, 3.877, 11.172], [4.4, 2.756, 8.358], [9.527, 3.295, 12.229], [8.275, 7.118, 6.462], [8.829, 7.511, 9.497], [1.644, 9.115, 10.42], [4.267, 8.167, 5.019], [3.259, 9.254, 5.769], [3.869, 7.798, 8.138], [1.657, 8.867, 5.658], [5.261, 3.991, 5.773], [5.58, 9.699, 14.068], [8.015, 6.502, 10.46], [9.881, 9.633, 14.176], [4.216, 2.88, 5.148], [2.502, 9.913, 12.973], [2.299, 0.924, 16.502], [7.147, 6.826, 11.777], [3.691, 3.206, 9.755], [1.594, 2.156, 5.541], [10.28, 0.24, 5.894], [2.362, 7.375, 8.566], [4.674, 7.657, 9.518], [0.466, 0.396, 11.923], [8.092, 7.309, 8.083], [8.376, 1.568, 9.175], [2.872, 0.929, 10.844], [6.821, 2.692, 10.978], [3.715, 9.208, 7.34], [9.23, 3.113, 13.817], [8.675, 9.025, 10.068], [5.203, 6.975, 5.698], [9.748, 4.339, 14.662], [8.313, 3.641, 7.667], [5.552, 6.369, 11.568], [7.708, 9.701, 11.186], [0.012, 2.103, 7.692], [10.418, 7.208, 9.503], [4.516, 6.73, 7.138], [3.172, 1.799, 5.818], [5.078, 5.465, 5.073], [3.427, 1.845, 7.429], [0.51, 5.406, 11.579], [9.964, 3.7, 9.706], [3.462, 0.288, 5.262], [4.916, 3.97, 7.385], [8.287, 1.848, 16.326], [6.598, 0.082, 10.425], [9.313, 2.744, 8.56], [1.711, 6.032, 12.518], [0.502, 9.185, 8.0], [7.198, 8.418, 12.075], [5.105, 3.856, 22.132], [2.628, 2.101, 23.889], [5.437, 5.606, 23.943], [10.687, 2.099, 23.944], [2.628, 5.603, 23.89], [9.071, 9.112, 20.335], [10.246, 2.244, 18.602], [3.994, 9.103, 22.416], [7.877, 9.104, 23.888], [6.582, 7.352, 23.518], [1.33, 3.848, 23.519], [5.104, 0.354, 22.132], [2.577, 7.354, 21.931], [1.33, 7.35, 23.518], [3.366, 7.228, 17.911], [1.476, 9.425, 19.177], [1.333, 0.349, 23.519], [9.245, 9.102, 22.416], [6.38, 3.511, 17.35], [10.4, 9.012, 16.681], [10.357, 0.35, 22.131], [9.497, 0.196, 15.95], [7.827, 7.349, 21.931], [4.012, 7.756, 14.338], [2.628, 9.101, 23.889], [3.746, 9.147, 20.317], [7.879, 5.605, 23.891], [3.357, 5.614, 20.259], [5.229, 8.9, 16.642], [7.641, 3.939, 19.786], [3.884, 2.07, 20.228], [0.954, 4.112, 18.708], [2.661, 7.502, 19.689], [2.607, 3.759, 19.772], [3.993, 5.605, 22.417], [6.58, 0.352, 23.519], [5.436, 9.102, 23.943], [7.875, 2.101, 23.888], [10.108, 5.622, 18.305], [10.156, 8.829, 18.616], [10.688, 5.6, 23.941], [2.577, 3.852, 21.933], [0.705, 1.258, 16.972], [9.244, 2.099, 22.417], [9.244, 5.6, 22.416], [5.434, 2.106, 23.944], [1.311, 1.874, 19.793], [5.373, 3.721, 14.914], [3.294, 0.979, 17.882], [10.355, 3.848, 22.132], [6.26, 0.392, 18.286], [3.994, 2.104, 22.416], [7.827, 0.352, 21.932], [9.031, 2.13, 20.256], [6.579, 3.854, 23.52], [5.11, 2.172, 18.327], [7.824, 3.854, 21.933], [9.192, 0.279, 18.368], [2.577, 0.354, 21.932], [10.355, 7.351, 22.129], [7.533, 7.287, 19.894], [2.437, 9.989, 15.844], [3.895, 3.779, 18.271], [7.639, 0.244, 19.81], [2.671, 2.194, 15.571], [5.106, 7.354, 22.13], [10.687, 9.1, 23.943], [2.688, 0.343, 19.804], [0.747, 7.042, 19.195], [3.357, 3.784, 14.667], [6.623, 8.995, 19.877], [4.048, 9.231, 13.299], [2.014, 7.661, 15.924], [7.597, 2.941, 14.073], [5.646, 8.176, 15.078], [1.019, 7.018, 13.606], [9.28, 6.595, 14.616], [6.042, 3.959, 12.505], [6.613, 6.814, 15.392], [5.037, 5.638, 17.228], [6.486, 5.605, 19.414], [9.841, 1.571, 14.092], [4.489, 8.791, 11.688], [8.986, 5.562, 20.303], [8.961, 3.87, 18.256], [6.496, 2.262, 19.825], [6.261, -0.182, 16.642], [5.58, 1.364, 16.073], [6.803, 2.7, 15.748], [10.585, 6.203, 16.516], [8.741, 7.296, 18.296], [3.26, 5.31, 15.862], [3.914, 2.846, 12.438]]}, "run_times": ["melt and quench of 2 cells with the learned potential PET-MAD, 64 runs (166 atoms): 2,904 to 7,029 s each on 4 vCPUs (AMD EPYC, Intel Xeon).", "r²SCAN relaxation, 128 runs (166 atoms): 100 to 1,535 s each on 16 vCPUs (AMD EPYC, Intel Xeon).", "HSE06 single point, 4 runs (166 atoms): 404 to 807 s each on 16 vCPUs (AMD EPYC, Intel Xeon)."]}